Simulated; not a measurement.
{"formula": "YAg3Ti4O12", "space_group": "Im-3", "property": "magnetocrystalline anisotropy and orbital moments", "method": {"name": "r²SCAN with spin–orbit coupling, by second variation with a local stand-in for r²SCAN's exchange–correlation kernel in the spins' response", "program": "dft", "known_error": "On 20 ferromagnetic metals in our tests, given their measured structures and orders, it had the measured easy direction for 15 and the anisotropy constant within a factor of two for 10, but another order can reverse its sign."}, "notes": ["These values belong to the calculated collinear order, which may well not be the real one, and another order would have others.", "The finest k-mesh has 216 points, with 125 empty bands and a smearing of 0.1 eV.", "By its cubic symmetry the crystal has no anisotropy of second order.", "The remaining notes are on the crystal's structure and ground state.", "Without a U, r²SCAN can turn an insulating oxide or halide with moments into a metal.", "r²SCAN can give a metal moments that are too large, or that the real one lacks, and can choose the wrong order."], "values": {"anisotropy_constant_MJ_per_m3": null}, "structure": {"cell": {"a": 7.594}, "sites": [["Ag", "6b", 0, 0.5, 0.5], ["Y", "2a", 0, 0, 0], ["Ti", "8c", 0.25, 0.25, 0.25], ["O", "24g", 0, 0.1917, 0.2805]], "relaxed_in": "r²SCAN", "starting_structure": "a calculated one from the Open Quantum Materials Database"}, "ground_state": {"method": "r²SCAN", "program": "dft", "energy_above_hull_meV_per_atom": 44, "magnetic_order": "ferromagnetic"}, "notes_on_the_results": {"notes": ["None of the figures below is given as a value, since it is an oxide or a halide that comes out as a metal, which is often false and then spoils the anisotropy.", "Spin–orbit coupling is added to the collinear state by second variation. In r²SCAN the spin moments within atomic spheres are Ag 0.31, O 0.09 μB. The net spin moment gives μ₀M = 0.11 T.", "Orbital moments within atomic spheres, in second variation, with the spins along a, and positive where parallel to the atom's spin: Ag 0.051 μB.", "The remaining notes are on the crystal's structure and ground state.", "The ground state's Fermi level lies about 0.4 eV below a gap of about 0.8 eV, with 2 holes between them for every 20 atoms."]}, "run_times": {"this_property": ["r²SCAN single point with force-theorem magnetic anisotropy (20 atoms, 6×6×6 k-mesh, spin-polarised): 28 s on 16 vCPUs (AMD EPYC)."]}}